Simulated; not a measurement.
{"formula": "Zn2In2Se5", "space_group": "R3m", "property": "refractive index and optical absorption", "method": {"name": "r²SCAN+rVV10 by independent particles, moved to HSE06's gap, without excitons, local fields, phonons or spin–orbit coupling", "program": "dft"}, "caution": "Some of these results are doubtful; see the notes after them.", "structure": {"cell": {"a": 4.03, "c": 48.187}, "sites": [["Zn", "3a", 0, 0, 0], ["Zn", "3a", 0, 0, 0.1702], ["In", "3a", 0, 0, 0.406], ["In", "3a", 0, 0, 0.5856], ["Se", "3a", 0, 0, 0.0967], ["Se", "3a", 0, 0, 0.2236], ["Se", "3a", 0, 0, 0.3519], ["Se", "3a", 0, 0, 0.4888], ["Se", "3a", 0, 0, 0.9512]], "relaxed_in": "r²SCAN+rVV10", "starting_structure": "a calculated one from the Alexandria database"}, "values": {"refractive_index_at_589_nm": null, "onset_of_direct_absorption_at_1_per_μm_eV": null}, "ground_state": {"method": "r²SCAN+rVV10", "program": "dft", "energy_above_hull_meV_per_atom": 72, "magnetic_order": "none"}, "notes_on_the_results": {"notes": ["The unshifted direct gap is under 0.15 eV. The dipoles grow as one over that gap, and a shift doesn't shrink them, so the absorption near the edge can be far too high. So none of the figures in these notes is given as a value.", "Optical spectrum by independent particles, in the DFT code with r²SCAN+rVV10, without excitons, local fields, phonons or spin–orbit coupling. Every transition is moved up by 0.39 eV, which makes the least direct gap 0.54 eV, as in HSE06. That is also its band gap.", "The transition across r²SCAN+rVV10's least direct gap, at Γ, is allowed: its Kane energy 2|p|²/m is 1.57 eV, as a mean over polarisations (2.4 across c and 0.00 along c). That is summed over the 2 transitions within about 0.03 eV of the lowest.", "Averaged over polarisations, absorption reaches 1 per μm (10⁴ cm⁻¹) at 0.56 eV, which is 0.02 eV above the band gap of 0.54 eV, and 10 per μm at 1.99 eV. At 589 nm (2.10 eV) it is 15 per μm.", "Some polarisation reaches 1 per μm at 0.55 eV, and at 1.32 eV all of them do, a spread of 0.77 eV. By axis, it is first reached at 0.55 eV across c and 1.32 eV along c. In between, the strongest absorption falls back to 1.9 per μm, at 1.31 eV.", "Up to 8 eV, the mean ε₂, smoothed by 0.1 eV, has peaks of 1.3 at 0.7 eV, 5.0 at 2.2 eV, 9.8 at 4.6 eV and 10 at 6.4 eV.", "With the ions held, the mean permittivity is 8.69 in the static limit, for a long-wave index of 2.95 and a birefringence of 0.174. At 589 nm the mean refractive index is 3.32 (3.29 across c and 3.43 along c), with a birefringence of 0.145. That photon's energy lies above the direct gap, so the index there is the real part of a complex one, and can change fast with the wavelength. The mean index doesn't rise from 656 nm to 486, where it is 3.23 and 3.01, so it has no Abbe number.", "Sunlight (AM1.5G) offers 65.3 mA/cm² above the band gap of 0.54 eV, of which a film 500 nm thick on a mirror, with no reflection at its front, absorbs 58.1. With only the radiative loss of a perfect absorber with that gap, the film's efficiency would be 14.7%.", "The shift exceeds the gap that it corrects, so the strength of the absorption near the edge is uncertain. Local fields would lower the index and the absorption most for light polarised perpendicular to its layers.", "The remaining notes are on the crystal's structure and ground state.", "In r²SCAN+rVV10, a gap as narrow as this crystal's is often half the real one, or less."], "on_the_method": {"known_error": "Our tests don't cover a spectrum that fails its checks."}}, "run_times": {"this_property": ["HSE06 single point with band energies, 2 runs (9 atoms, 100 k-points): 28 s (bands at 1 k-point) and 55 s (bands at 3 k-points) on 16 vCPUs (AMD EPYC).", "r²SCAN+rVV10 single point with independent-particle optics (9 atoms, 169 k-points, 107 bands, k·p interpolation between the k-points): 47 s on 4 vCPUs (AMD EPYC).", "r²SCAN+rVV10 single point with independent-particle optics (9 atoms, 169 k-points, 1 k-point for the optics, 12 empty bands): 50 s on 4 vCPUs (AMD EPYC).", "Together these used 29 vCPU-minutes."]}}